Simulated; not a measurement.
{"formula": "Yb5Ge4", "space_group": "Pnma", "property": "Bader charges", "method": {"name": "r²SCAN, with Bader's analysis of the density", "program": "our DFT code", "known_error": "In our tests on over 100 crystals, our DFT code's and VASP's mean charges of an element differed by 0.01 e in the median, and by about 0.3 e at most, in perchlorates, where our DFT code's match a calculation with all the electrons."}, "notes": ["Sites are numbered by element in the order of the structure's list, and are given only where an element's atoms differ by 0.05 e or more.", "A Bader charge is not an oxidation state: in a salt it's usually smaller, and in an alloy it also counts how the atoms share the space.", "Our own script averages the atoms' charges, and gives any maximum of the density on a bond between two like atoms of a non-metal or metalloid to those atoms.", "Electrons between the atoms, as in an electride, count as an atom's unless the density has a maximum there.", "The values leave out spin–orbit coupling.", "The remaining notes are on the crystal's structure and ground state.", "r²SCAN binds trivalent Yb too weakly, by about 0.6 eV for each Yb atom beyond its usual error, and divalent YbCl₂ by 0.4, in our tests against measurement. It also puts Yb's filled 4f levels too high, which narrows the gap of a compound of divalent Yb or closes it."], "caution": "The crystal's structure or ground state is in some doubt; see the notes after the results.", "structure": {"cell": {"a": 7.382, "b": 14.943, "c": 7.818}, "sites": [["Yb", "4c", 0.1516, 0.25, 0.0104], ["Yb", "8d", 0.0225, 0.5957, 0.687], ["Yb", "8d", 0.1803, 0.6218, 0.1726], ["Ge", "4c", 0.0229, 0.25, 0.6069], ["Ge", "4c", 0.2657, 0.25, 0.3734], ["Ge", "8d", 0.1553, 0.0412, 0.9696]], "relaxed_in": "r²SCAN", "starting_structure": "a calculated one from the Materials Project"}, "values": {"mean_charges_e": {"Yb": 1.37, "Ge": -1.71}, "charges_of_unlike_sites_e": {"Yb1": 1.33, "Yb2": 1.4, "Yb3": 1.36, "Ge1": -1.7, "Ge2": -1.67, "Ge3": -1.74}, "mean_basin_volumes_Å3": {"Yb": 17.7, "Ge": 31.7}}, "ground_state": {"method": "r²SCAN", "program": "our DFT code", "energy_above_hull_meV_per_atom": 0, "magnetic_order": "ferromagnetic", "kind_of_order_is_decided_in_this_method": false}, "notes_on_the_results": {"notes": ["The remaining notes are on the crystal's structure and ground state.", "Learned potentials relaxed some other structures of this formula and put them higher, and DFT didn't calculate them, so one may still be lower.", "The magnetic order is undecided, since the lowest states are too close to rank with confidence. DFT often gives a metal weak moments that the real one lacks, so this one's may not be real.", "Spin–orbit coupling takes the ground state's density of states at the Fermi level from 2.23 to 3.73 per eV per atom. So large a change may come from a sharp peak, and is then unreliable.", "Spin–orbit coupling takes the ground state's largest spin moment from 0.36 to 0.24 μB."]}, "run_times": {"this_property": ["Our DFT code, r²SCAN single point with Bader charges, with its SCF unconverged (36 atoms, 120 k-points, spin-polarised): 33 min on 16 vCPUs (Intel Xeon).", "Our DFT code, r²SCAN single point with Bader charges (36 atoms, 120 k-points, spin-polarised): 2.0 h on 32 vCPUs (Intel Xeon).", "Together these used 72 vCPU-hours."]}}